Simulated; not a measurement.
{"fragment": "Mo(CH3C(CH2)(CH3)N)((CH3)3CN)", "formula": "MoC8H17N2", "face": "tetragonal MoSi₂(112)", "about": "Part of a network of reactions for the thermal atomic layer deposition of MoSi2 on itself. The slab was cut from the crystal at rev-vdW-DF2's lattice (a = 3.215, c = 7.867 Å), and is 8.3 Å thick, with its lowest 57% of atoms held and Si outermost. In rev-vdW-DF2 it had the lowest surface energy of 19 endings of 9 low-index faces that aren't polar, each in its smallest cell, at chemical potentials midway between those of the film's equilibria with its two neighbouring solids. In rev-vdW-DF2's tests of this slab with Cl, CO and an adatom, a finer k-mesh than the energies' moved an energy of adsorption by up to 0.02 eV (1.8%), a wider cell (where the site was the same) by 0.03 eV (2.3%), and more held layers by 0.09 eV (7.4%), where the percentages are of those energies' mean size. Its outer atoms shift off their symmetric places, in patterns that lie within 0.02 eV a cell of one another. The film is taken to be this form of the crystal, though it may grow in another, or be amorphous.", "method": "Plane-wave PAW DFT. rev-vdW-DF2 made the structures and vibrations, from starts that learned potentials proposed, and r²SCAN+rVV10, optB88-vdW and RPBE are single points on those structures. optB88-vdW is close kin to rev-vdW-DF2, so their agreement shows little, and RPBE has no dispersion, so it binds large fragments too weakly. A star marks what is adsorbed. Each fragment is alone in its cell on a clean face, where a film that grows is crowded and rough. Energies are electronic, with no zero-point energy unless they say so. The slab is Mo32Si80, with its lowest 64 atoms held, in a cell of 1.65 nm² by 27.5 Å, with a dipole correction. Its k-mesh is 2×2 shifted for structures and 2×2 shifted for energies, which are extrapolated from a Gaussian smearing of 0.2 eV. Each energy had a search for lower electronic states. rev-vdW-DF2's also tested for a magnet, and the other methods have spin only where it found one. Free molecules and solids were relaxed in rev-vdW-DF2 too, in cells and meshes of their own, and each method has one cutoff for them and the slab. Atoms count as bonded within 1.22 times the sum of their covalent radii plus 0.1 Å, and hollows of different stacking aren't told apart. Wavenumbers are with the slab held still, so by the reduced mass the stretch of a bond to one of its atoms is too low, by up to about half where that atom is much the lighter.", "search": "The learned potential PET-MAD relaxed 112 starts, which were made by docking it at random sites. It then tried 96 changes to the lowest. Another learned potential relaxed 144 more starts. DFT relaxed 4 of the proposed structures.", "known_errors": ["Against 9 binding energies of H, O and small molecules on Ru, Rh and Ir, derived from measurements, the mean absolute error was 0.33 eV (29% of the mean size) in rev-vdW-DF2, 0.49 (43%) in r²SCAN+rVV10, 0.33 (29%) in optB88-vdW and 0.29 (25%) in RPBE. In rev-vdW-DF2, all of them were too strong. RPBE's error is mostly that of NH₃ and two alkanes, which it binds too weakly or not at all. In rev-vdW-DF2, 7 differences between them of over 0.2 eV (0.61 on average) were 25% off, and 100% had the right sign. So rev-vdW-DF2 missed our pass mark (0.2 eV and 25%, with differences under 50% off and 85% right in sign). Trends between faces are barely tested. No measured case had a halogen, a precursor or a large ligand, or was on Mo or a compound.", "In all 26 whole reactions that were checked against tabulated enthalpies (of metal halides, carbonyls and RuO₄), all four methods put the way from the gaseous precursor to the film too far uphill, by a mean 1.6 to 1.9 eV a molecule (47% to 57% of the mean size). Their spread doesn't show this error, and how it's shared among the steps is unknown.", "A random 75 early fragments were searched again, about three times as hard and from another seed. In rev-vdW-DF2 that found a state over 0.1 eV lower (3% of a mean formation energy) in 6 of them, by at most 0.8 eV. The larger ones among them had had about 50 to 65 starts on PET-MAD, where later ones have 112."], "first_starts_that_became_something_else_on_PET-MAD": {"Mo(cyclo[C(CH3)2CH2N])((CH3)3CN)*": 7, "Mo((CH3)3CN)* + CH3C(CH2)(CH3)N*": 4, "Mo(CH3C(CH2)(CH3)N)* + (CH3)3CN*": 1}, "formation_energy_eV": {"reaction": "Mo(solid) + 8 CH4(g) + 2 NH3(g) → Mo(CH3C(CH2)(CH3)N)((CH3)3CN)* + 10.5 H2(g)", "rev-vdW-DF2": 4.01, "r²SCAN+rVV10": 4.7, "optB88-vdW": 3.77, "RPBE": 6.99, "range": "3.22 eV, 66% of their mean size (0.93 eV without RPBE)", "signs": "agree"}, "in_rev-vdW-DF2": {"bonded": "Mo to 2 Mo and 5 Si; C to 1 Si; N to 1 Si", "bonds_to_the_slab_Å": {"Mo1–Si(s)": [2.56, 2.57, 2.74, 2.94, 2.94], "Mo1–Mo(s)": [3.25, 3.31], "C2–Si(s)": [1.92], "N28–Si(s)": [1.78]}, "own_bonds_Å": {"C2–C5": 1.56, "C5–C6": 1.54, "C5–C10": 1.54, "Mo1–N14": 1.76, "C5–N14": 1.45, "C15–C19": 1.54, "C19–C20": 1.54, "C19–C24": 1.53, "Mo1–N28": 2.01, "C19–N28": 1.48}, "bader_charge_e": -1.08, "bader_charges_e": {"Mo1": 1.17, "C2": -0.64, "C5": 0.38, "C6": 0.03, "C10": 0.02, "N14": -0.99, "C15": 0.02, "C19": 0.35, "C20": 0.02, "C24": 0.02, "N28": -1.47}, "work_function_eV": {"clean": 4.59, "with_it": 4.0}, "d_band_centre_of_the_bonded_atoms_when_clean_eV": -0.28, "largest_move_of_a_slab_atom_Å": 0.17, "poses_and_their_eV_above_it_on_the_structures_mesh": [["Mo to 2 Mo and 5 Si; C to 1 Si; N to 1 Si", 0.0], ["Mo to 2 Mo and 5 Si; C to 1 Si; N to 1 Si", 0.02], ["Mo to 2 Mo and 5 Si; C to 1 Si; N to 1 Mo and 1 Si; N to 1 Si", 0.36], ["Mo to 2 Mo and 5 Si; C to 1 Si; N to 1 Mo and 1 Si (×2)", 0.44]], "structure_Å": "Mo1 0.00 0.00 1.01; C2 -3.64 -0.97 2.07; H3 -4.63 -0.76 2.50; H4 -3.43 -2.04 2.25; C5 -2.59 -0.10 2.83; C6 -2.42 -0.69 4.25; H7 -1.70 -0.10 4.83; H8 -3.38 -0.69 4.77; H9 -2.05 -1.73 4.19; C10 -3.04 1.36 2.94; H11 -3.15 1.82 1.95; H12 -4.01 1.42 3.46; H13 -2.30 1.94 3.51; N14 -1.30 -0.15 2.18; C15 2.63 -2.53 2.92; H16 1.70 -3.08 2.73; H17 3.35 -2.79 2.12; H18 3.05 -2.86 3.88; C19 2.36 -1.02 2.94; C20 3.67 -0.24 3.17; H21 4.42 -0.48 2.40; H22 3.49 0.84 3.14; H23 4.09 -0.51 4.15; C24 1.37 -0.69 4.06; H25 1.13 0.38 4.07; H26 1.81 -0.96 5.03; H27 0.44 -1.26 3.93; N28 1.81 -0.60 1.62; Si(s) 0.18 0.10 -1.73; Mo(s) 0.95 -2.32 -1.16; Mo(s) -2.23 0.86 -1.19; Si(s) -1.44 -1.54 -0.47; Si(s) 1.85 1.71 -0.51; Si(s) 2.65 -0.87 0.08; Si(s) -0.54 2.33 0.09; Si(s) -3.80 -0.85 0.16"}, "run_times": ["a search for a fragment's poses with the learned potential PET-MAD (140 atoms): 1,418 s on 16 vCPUs (AMD EPYC).", "relaxations with a learned potential, and not DFT (140 atoms): 36 s on one shared H100.", "rev-vdW-DF2 relaxation of a slab, 5 runs (112 to 140 atoms): 64 to 618 s each on 16 vCPUs (AMD EPYC, Intel Xeon).", "rev-vdW-DF2 single point on a slab, with a search for lower electronic states, 3 runs (112 to 140 atoms): 41 to 309 s each on 16 vCPUs (AMD EPYC).", "r²SCAN+rVV10 single point on a slab, with a search for lower electronic states, 2 runs (112 to 140 atoms): 120 to 224 s each on 16 vCPUs (AMD EPYC, Intel Xeon).", "optB88-vdW single point on a slab, with a search for lower electronic states, 2 runs (112 to 140 atoms): 40 to 58 s each on 16 vCPUs (AMD EPYC).", "RPBE single point on a slab, with a search for lower electronic states, 2 runs (112 to 140 atoms): 36 to 153 s each on 16 vCPUs (AMD EPYC, Intel Xeon).", "rev-vdW-DF2 force constants of an adsorbate by finite differences in the DFT code, 5 runs (140 atoms): 600 to 3,049 s each on 16 vCPUs (AMD EPYC, Intel Xeon)."]}